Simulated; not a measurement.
{"formula": "Ce2Al3Ge4", "space_group": "Cmce", "property": "magnetic ground state among collinear orders", "method": {"name": "r²SCAN", "program": "dft", "known_error": "On compounds of Ce, Yb and the actinides in our tests, it told rightly whether a magnet has a net moment or is an antiferromagnet in 29 of 41, and gave moments to 30 of 43 that have no magnetic order."}, "notes": ["The moments are spins alone, and a site's is that within a sphere whose radius is about 0.4 of its atom's shortest bond.", "The polarisation is averaged over about 0.1 eV.", "r²SCAN leaves the 4f electron of trivalent Ce at the Fermi level, which can make an insulator a metal. A partly filled 4f shell has several states in r²SCAN, and a calculation can end in one that is up to 0.1 eV per atom above the lowest.", "r²SCAN can give a metal moments that are too large, or that the real one lacks, and can choose the wrong order.", "The moment on Ce is the spin alone, without the orbital moment, which opposes the spin and is usually larger."], "caution": "Some of these results are doubtful; see the notes after them.", "structure": {"cell": {"a": 6.1, "b": 15.033, "c": 7.931}, "sites": [["Ce", "8f", 0, 0.1128, 0.4181], ["Al", "4a", 0, 0, 0], ["Al", "8e", 0.25, 0.284, 0.25], ["Ge", "8e", 0.25, 0.4514, 0.25], ["Ge", "8f", 0, 0.187, 0.0528]], "relaxed_in": "r²SCAN", "starting_structure": "a calculated one from the Materials Project"}, "values": {"magnetic_order": "ferromagnetic", "kind_of_order_is_decided_in_this_method": false, "net_moment_μB_per_formula_unit": 2.2, "magnetisation_T": 0.14, "site_moments_μB": {"Ce": 1.0}, "spin_polarisation_at_fermi_level_percent": 36, "list_of_orders": [{"order": "parallel spins", "energy_meV_per_magnetic_atom": 0}, {"order": "spins opposed in none of the Ce–Ce pairs at 3.63 Å, all at 4.05 Å and all at 5.29 Å", "energy_meV_per_magnetic_atom": 3.5}, {"order": "spins opposed in none of the Ce–Ce pairs at 3.63 Å, all at 4.05 Å and none at 5.29 Å", "energy_meV_per_magnetic_atom": 5.0}, {"order": "spins opposed in none of the Ce–Ce pairs at 3.63 Å, none at 4.05 Å and all at 5.29 Å", "energy_meV_per_magnetic_atom": 5.0}, {"order": "spins opposed in all of the Ce–Ce pairs at 3.63 Å, none at 4.05 Å and none at 5.29 Å", "energy_meV_per_magnetic_atom": 12.5}]}, "ground_state": {"method": "r²SCAN", "program": "dft", "energy_above_hull_meV_per_atom": 24}, "notes_on_the_results": {"notes": ["By their coarse meshes of k-points, the list's energies can be several meV off.", "The magnetic order is undecided, since the lowest states are too close to rank with confidence. The values are for one of them.", "This is the lowest state found from 13 collinear starts. The list's distances and energies, per Ce, are from rougher runs with fewer k-points, on the structure relaxed from parallel spins. The list leaves out further states, from +5.8 up."]}}